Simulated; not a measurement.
{"formula": "CsZnAcF6", "space_group": "Imma", "property": "electric field gradients and quadrupole couplings", "method": {"name": "r²SCAN", "program": "dft", "known_error": "In our tests on 74 crystals, 83 quadrupole couplings of various elements lay typically 10% from the measured ones, and within 25% four times in five, though small ones can be far off."}, "notes": ["The gradients are for atoms at rest. Vzz is the tensor's principal value of largest size. A coupling is the size of eQVzz/h, for the isotope's tabulated quadrupole moment Q (Stone, IAEA, INDC(NDS)-0833, 2021). A site's number counts its element's sites in the structure's order.", "We haven't compared a gradient at Ac with measurement, so the known error doesn't cover it.", "The values leave out spin–orbit coupling.", "The remaining notes are on the crystal's structure and ground state.", "The gap of a halide in r²SCAN is typically 25 to 35% too narrow, by our tests."], "caution": "Some of these results are doubtful; see the notes after them.", "structure": {"cell": {"a": 7.666, "b": 8.315, "c": 10.353}, "sites": [["Cs", "4e", 0, 0.25, 0.5818], ["Zn", "4c", 0.25, 0.25, 0.25], ["Ac", "4a", 0, 0, 0], ["F", "4e", 0, 0.25, 0.1681], ["F", "4e", 0, 0.25, 0.8762], ["F", "16j", 0.2263, 0.0749, 0.3828]], "relaxed_in": "r²SCAN", "starting_structure": "a calculated one from the Alexandria database"}, "values": {"sites": {"Cs": {"Vzz_1e21_V_per_m2": 7.0, "asymmetry": 0.27, "isotope": "133Cs", "quadrupole_coupling_size_MHz": 0.581, "highest_NQR_line_MHz": 0.123}, "Zn": {"Vzz_1e21_V_per_m2": 5.99, "asymmetry": 0.05, "Vzz_axis": "at 77° to its shortest bond (to F)", "isotope": "67Zn", "quadrupole_coupling_size_MHz": 17.7, "highest_NQR_line_MHz": 5.3}, "Ac": {"Vzz_1e21_V_per_m2": 23.1, "asymmetry": 0.98}, "F1": {"Vzz_1e21_V_per_m2": -2.71, "asymmetry": 0.13}, "F2": {"Vzz_1e21_V_per_m2": 0.5, "asymmetry": 0.41}, "F3": {"Vzz_1e21_V_per_m2": 4.81, "asymmetry": 0.13}}}, "ground_state": {"method": "r²SCAN", "program": "dft", "energy_above_hull_meV_per_atom": 87, "magnetic_order": "none"}, "notes_on_the_results": {"notes": ["Among the atoms of Zn, Vzz lies along 2 different directions.", "Where the asymmetry is near 1, Vzz's sign and axis say little."]}, "run_times": {"this_property": ["r²SCAN single point with electric field gradients (18 atoms, 5×5×5 k-mesh): 64 s on 4 vCPUs (Intel Xeon)."]}}